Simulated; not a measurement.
{"formula": "YSc2B6", "space_group": "P6/mmm", "property": "Bader charges", "method": {"name": "r²SCAN, with Bader's analysis of the density", "program": "our DFT code", "known_error": "In our tests on over 100 crystals, our DFT code's and VASP's mean charges of an element differed by 0.01 e in the median, and by about 0.3 e at most, in perchlorates, where our DFT code's match a calculation with all the electrons."}, "notes": ["A Bader charge is not an oxidation state: in a salt it's usually smaller, and in an alloy it also counts how the atoms share the space.", "Our own script averages the atoms' charges, and gives any maximum of the density on a bond between two like atoms of a non-metal or metalloid to those atoms.", "Electrons between the atoms, as in an electride, count as an atom's unless the density has a maximum there."], "values": {"mean_charges_e": {"Y": 1.63, "Sc": 1.6, "B": -0.81}, "mean_basin_volumes_Å3": {"Y": 12.6, "Sc": 9.8, "B": 10.8}}, "structure": {"cell": {"a": 5.542, "c": 3.65}, "sites": [["Y", "1a", 0, 0, 0], ["Sc", "2c", "1/3", "2/3", 0], ["B", "6k", 0.3391, 0, 0.5]], "relaxed_in": "r²SCAN", "starting_structure": "a calculated one from the Alexandria database"}, "ground_state": {"method": "r²SCAN", "program": "our DFT code", "energy_above_hull_meV_per_atom": 31, "magnetic_order": "none"}, "run_times": {"this_property": ["Our DFT code, r²SCAN single point with Bader charges (9 atoms, 1,134 k-points): 8 s on 4 vCPUs (AMD EPYC)."]}}